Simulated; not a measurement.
{"formula": "IrP3", "space_group": "Im-3", "property": "Seebeck coefficient against doping and temperature", "of": {"carriers": "holes"}, "method": {"name": "Boltzmann equation at a constant relaxation time, on r²SCAN's bands with spin–orbit coupling", "program": "The DFT code and BoltzTraP2 26.3.1", "known_error": "In our tests on 18 doped crystals with gaps under 1 eV in r²SCAN, it missed 76 measured coefficients by 24 μV/K in the median, and nine in ten by under 100."}, "notes": ["BoltzTraP2 interpolated the bands from 160 k-points that symmetry leaves distinct, and misses further points near the edges by about 1 meV.", "The undoped values hang on the gap, and the coefficient above all on the assumption that electrons and holes have the same relaxation time. At 300 K they hold only for a perfect crystal, since a real one's defects can outnumber so few carriers.", "Each mass is that of one parabolic band with as many holes and the same conductivity or Seebeck coefficient. Those are of the holes alone, and count the undoped crystal's own among them.", "While one sign of carrier conducts, the coefficient depends on how the relaxation time changes with energy, and not on its length. The second set of values has scattering in proportion to the density of states, which in doped crystals missed measurements by more, nearly always falling short, and sometimes had the wrong sign.", "The highest power factor is sought among the dopings of 10¹⁷ to 10²¹ per cm³ that give the coefficient the carriers' own sign, and leave the Fermi level within 0.5 eV of the gap.", "Doping only moves the Fermi level in the static crystal's bands, which is crude at 10²¹ per cm³. Phonon drag and polarons are left out, and whether the crystal can be so doped or so heated isn't calculated."], "caution": "Some of these results are doubtful; see the notes after them.", "structure": {"cell": {"a": 8.043}, "sites": [["Ir", "8c", 0.25, 0.25, 0.25], ["P", "24g", 0, 0.1392, 0.3542]], "relaxed_in": "r²SCAN", "starting_structure": "a calculated one from the Materials Project"}, "values": {"net_doping_per_cm3": [1e+18, 1e+19, 1e+20, 1e+21], "seebeck_coefficient_microvolt_per_K": {"300 K": [261, 99, 27, null], "600 K": [222, 167, 54, null], "900 K": [136, 161, 80, null]}, "seebeck_coefficient_with_scattering_by_density_of_states_microvolt_per_K": {"300 K": [210, 62, 8, null], "600 K": [240, 118, 18, null], "900 K": [173, 137, 30, null]}, "conductivity_over_relaxation_time_1e18_per_ohm_m_s": {"300 K": [0.17, 1.5, 11, null], "600 K": [0.32, 1.5, 11, null], "900 K": [1.3, 1.9, 11, null]}, "undoped_seebeck_coefficient_microvolt_per_K": {"300 K": 367, "600 K": 185, "900 K": 129}, "undoped_seebeck_coefficient_with_scattering_by_density_of_states_microvolt_per_K": {"300 K": 564, "600 K": 266, "900 K": 177}, "undoped_conductivity_over_relaxation_time_1e18_per_ohm_m_s": {"300 K": 0.0029, "600 K": 0.25, "900 K": 1.2}, "undoped_carriers_of_each_sign_per_cm3": {"300 K": 1.4e+16, "600 K": 1.4e+18, "900 K": 7.9e+18}, "fermi_level_below_the_valence_band_top_eV": {"300 K": [-0.01, 0.09, 0.39, null], "600 K": [-0.04, 0.07, 0.38, null], "900 K": [0.01, 0.06, 0.36, null]}, "conductivity_mass_in_electron_masses": {"300 K": [0.17, 0.18, 0.25, null], "600 K": [0.19, 0.19, 0.26, null], "900 K": [0.21, 0.21, 0.27, null]}, "seebeck_mass_in_electron_masses": {"300 K": [0.16, 0.17, 0.2, null], "600 K": [0.17, 0.17, 0.2, null], "900 K": [0.18, 0.18, 0.2, null]}, "highest_power_factor_over_relaxation_time_1e10_W_per_m_K2_s": {"300 K": 1.6, "600 K": 4.3, "900 K": 7.5}, "doping_at_that_power_factor_per_cm3": {"300 K": 5e+18, "600 K": 2e+19, "900 K": 4e+19}, "seebeck_coefficient_at_that_power_factor_microvolt_per_K": {"300 K": 138, "600 K": 129, "900 K": 117}, "gap_of_these_bands_eV": 0.36}, "ground_state": {"method": "r²SCAN", "program": "dft", "energy_above_hull_meV_per_atom": 0, "magnetic_order": "none"}, "notes_on_the_results": {"notes": ["The undoped crystal's own electrons and holes change the coefficient by 10 μV/K or more up to 10¹⁸ per cm³ at 600 K and up to 10¹⁹ at 900 K, and the second set's often at heavier doping and lower temperature too. Those values hang on the gap, and on giving electrons and holes the same relaxation time. r²SCAN usually makes a gap too narrow. HSE06 gives these bands a gap of 0.78 eV.", "The bands have a gap of 0.36 eV, against a gap of 0.31 eV without spin–orbit coupling.", "Within 0.3 eV of their top, the valence bands have maxima at Γ (one valley).", "A null Seebeck coefficient at one doping is where the Fermi level would lie over 0.5 eV beyond the gap, which wasn't calculated.", "The remaining notes are on the crystal's structure and ground state.", "In r²SCAN, a gap as narrow as this crystal's is often half the real one, or less."]}, "run_times": {"this_property": ["r²SCAN+SOC single point with band energies, 4 runs (16 atoms, 5×5×5 k-mesh): from 6 s (bands at 2 k-points) to 34 s (bands at 89 k-points) on 16 vCPUs (AMD EPYC), summing to 79 s.", "BoltzTraP2, band interpolation and Boltzmann transport (16 atoms, 8 bands, 160 irreducible k-points): 6 s on 4 vCPUs (Intel Xeon).", "BoltzTraP2, band interpolation and search for valleys (16 atoms, 8 bands, 160 irreducible k-points): 7 s on 4 vCPUs (Intel Xeon).", "Together these used 22 vCPU-minutes."]}}